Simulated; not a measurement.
{"formula": "MgHgCd2S4", "space_group": "I-42m", "property": "orbital make-up of the electronic states", "method": {"name": "r²SCAN+rVV10, with Löwdin's projections of the states", "program": "our DFT code", "known_error": "In our tests on 61 crystals, our DFT code and VASP agreed within 0.05 eV on a centre and 1 point on a share nine times in ten, but another choice of orbitals often changes a share by 10 to 60% of itself, and typically moves a centre by 0.1 eV, or by 0.3 for an early metal's d and 0.7 for a metal's p."}, "notes": ["Our DFT code projects the states on free atoms' orbitals, made orthogonal by Löwdin's method, and our own script averages over energy, so counts and shares are approximate.", "A shell's centre is the mean energy of the middle 80% of its filled states, over all its element's atoms, and its marks are the means around their 10% and 90% points. Its count includes its share of the bonds, so a formally empty shell has one too.", "In our tests against measurement (in arXiv:1505.05245 and arXiv:2007.11150), r²SCAN put the d states of Zn and Cd 1.6 to 3.2 eV too high.", "Energies are from the valence-band top, and states are counted down to −17 eV. A shell may have gaps between its marks, so its centre is a mean and needn't be a level. Weight in a distant band can pull a mark far out, and the centre too.", "The shares of the highest filled and the lowest empty state are means over any states that are degenerate with them. Those within 0.3 eV can differ, since a flatter band nearby can outweigh that state.", "These states are calculated without spin–orbit coupling, which would split Hg 5d.", "The remaining notes are on the crystal's structure and ground state.", "The gap in r²SCAN+rVV10 is typically 20 to 30% too narrow, by our tests."], "caution": "Some of these results are doubtful; see the notes after them.", "structure": {"cell": {"a": 5.8, "c": 11.644}, "sites": [["Mg", "2a", 0, 0, 0], ["Hg", "2b", 0, 0, 0.5], ["Cd", "4d", 0, 0.5, 0.25], ["S", "8i", 0.2409, 0.2409, 0.1227]], "relaxed_in": "r²SCAN+rVV10", "starting_structure": "a calculated one from the Alexandria database"}, "values": {"filled_shells": {"Hg 5d": {"electrons_per_atom": 10.0, "centre_eV": -5.92, "lower_mark_eV": -6.3, "upper_mark_eV": -4.4}, "Cd 4d": {"electrons_per_atom": 10.0, "centre_eV": -7.49, "lower_mark_eV": -7.7, "upper_mark_eV": -7.0}, "S 3p": {"electrons_per_atom": 5.2, "centre_eV": -1.98, "lower_mark_eV": -4.8, "upper_mark_eV": -0.6}}, "shares_within_0.3_eV_of_the_valence_band_top_percent": {"S 3p": 89, "Hg 5d": 5, "Cd 4d": 4, "the rest": 2}, "shares_within_0.3_eV_of_the_conduction_band_bottom_percent": {"S 3p": 14, "the rest": 85}, "shares_of_the_highest_filled_state_percent": {"S 3p": 89, "Hg 5d": 5, "Cd 4d": 4, "the rest": 1}, "shares_of_the_lowest_empty_state_percent": {"S 3p": 7, "the rest": 93}}, "ground_state": {"method": "r²SCAN+rVV10", "program": "our DFT code", "energy_above_hull_meV_per_atom": 29, "magnetic_order": "none"}, "notes_on_the_results": {"notes": ["The rest of the states lies in shells that aren't named, such as most elements' outer s, or in no orbital, as between the atoms. At the conduction-band bottom it is so large that the named shells are a poor description. Most metals' empty p shells aren't projected on, so their neighbours' counts and shares take in part of that weight."]}, "run_times": {"this_property": ["Our DFT code, r²SCAN+rVV10 single point with density of states (8 atoms, 5×5×5 k-mesh, 11×11×11 k-mesh for the density of states): 22 s on 16 vCPUs (AMD EPYC)."]}}